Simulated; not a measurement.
{"formula": "Ca2LaCu2Zn2Si4", "space_group": "Immm", "property": "relaxed structure and formation energy", "method": {"name": "r²SCAN", "program": "dft", "known_error": "On alloys and other crystals with few anions or none in our tests, it missed measured formation enthalpies by 0.05 eV per atom and volumes by 1.5% on average. Its competing phases and elements may have used any of our builds. Put on one zero, their energies agreed within 0.13 meV per atom in nine of ten, but about one magnetic run in fifty ended in another state."}, "notes": ["A learned potential took the relaxation's first steps, and DFT finished it. No distortion of lower symmetry was looked for, except any that an order of spins or orbitals brings, so the crystal may be unstable against one.", "The hull is built from a list of measured and predicted phases of these elements, in the same method. Most of those were relaxed by a learned potential and then loosely by DFT, which in a few left the potential's cell as it was.", "In our tests the cohesive energies of 22 transition metals missed by 0.4 eV per atom on average, and a compound carries its elements' errors in proportion.", "The states at the Fermi level are averaged over about 0.1 eV.", "A label such as Si1 counts that element's sites, in the structure's order.", "Our list of phases has no other structure of this formula, so none was compared."], "values": {"formation_energy_eV_per_atom": -0.512, "energy_above_hull_meV_per_atom": 57, "cohesive_energy_eV_per_atom": 3.92, "band_gap_eV": 0.0, "states_at_fermi_level_per_eV_per_atom": 0.31, "unenhanced_sommerfeld_coefficient_mJ_per_K2_per_mol_of_atoms": 0.73, "density_g_per_cm3": 4.61, "volume_Å3_per_atom": 19.29, "magnetic_order": "none", "dimensions_of_bonding": 3, "is_polar": false, "nearest_neighbours_Å": {"Cu–Si": 2.31, "Zn–Si": 2.54, "Ca–Si": 3.13, "La–Cu": 3.14}, "neighbours": {"Ca": "6 Si (4 at 3.13 and 2 at 3.16 Å), 4 Cu at 3.20 Å and 4 Zn (2 at 3.28 and 2 at 3.29 Å)", "La": "4 Cu at 3.14 Å and 8 Si at 3.18 Å", "Cu": "3 Si (1 at 2.31 and 2 at 2.35 Å), 2 La at 3.14 Å and 4 Ca at 3.20 Å", "Zn": "4 Si (2 at 2.54 and 2 at 2.57 Å), 4 Zn at 2.94 Å and 4 Ca (2 at 3.28 and 2 at 3.29 Å)", "Si1": "1 Cu at 2.31 Å, 4 Zn (2 at 2.54 and 2 at 2.57 Å) and 4 Ca at 3.13 Å", "Si2": "2 Cu at 2.35 Å, 1 Si at 2.43 Å, 2 Ca at 3.16 Å and 4 La at 3.18 Å"}, "lowest_mixture_of_other_formulas": [{"formula": "CaZnSi", "space_group": "P6_3/mmc", "share_of_atoms": 0.545, "formation_energy_eV_per_atom": -0.53, "structure_is_from": "the Materials Project"}, {"formula": "LaCu2Si2", "space_group": "I4/mmm", "share_of_atoms": 0.455, "formation_energy_eV_per_atom": -0.615, "structure_is_from": "the Materials Project"}], "energy_above_that_mixture_meV_per_atom": 57}, "structure": {"cell": {"a": 4.133, "b": 4.192, "c": 24.497}, "sites": [["Ca", "4i", 0, 0, 0.1462], ["La", "2b", 0, 0.5, 0.5], ["Cu", "4i", 0, 0, 0.4048], ["Zn", "4j", 0.5, 0, 0.2504], ["Si", "4i", 0, 0, 0.3105], ["Si", "4j", 0.5, 0, 0.4503]], "relaxed_in": "r²SCAN", "before_relaxation": {"source": "a calculated one from the Open Quantum Materials Database", "space_group": "Immm", "cell": {"a": 4.15, "b": 4.182, "c": 24.654}, "sites": [["Ca", "4i", 0, 0, 0.146], ["La", "2b", 0, 0.5, 0.5], ["Cu", "4i", 0, 0, 0.4049], ["Zn", "4j", 0.5, 0, 0.2502], ["Si", "4i", 0, 0, 0.3108], ["Si", "4j", 0.5, 0, 0.4509]]}}, "notes_on_the_results": {"notes": ["The formation energy is relative to fcc Ca, double hcp La, fcc Cu, hcp Zn and diamond Si.", "No lower state came from starting with parallel spins."]}, "run_times": {"relaxation_and_ground_state": ["The learned potential PET-MAD, first guess at the structure, which DFT may not use (11 atoms): 10 s on 4 vCPUs (AMD EPYC).", "r²SCAN single point, 5 runs (11 atoms): from 8 s (144 k-points, light settings) to 22 s (384 k-points) on 4 vCPUs (AMD EPYC), summing to 80 s.", "r²SCAN relaxation, 2 runs (11 atoms): 7 s (200 k-points, 5 steps) and 18 s (384 k-points, 4 steps) on 16 vCPUs (AMD EPYC).", "r²SCAN single point with band energies (11 atoms, 200 k-points, bands at 174 k-points): 13 s on 16 vCPUs (AMD EPYC).", "Together these used 16 vCPU-minutes."]}}